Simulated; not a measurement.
{"film": "amorphous Si₄O₅N₂", "gas": "NH₃", "bond": "Si–N", "reaction": "Si–N + NH₃ → Si–NH₂ + H–N", "method": "Plane-wave PAW DFT in VASP 6.6.1, at Γ, in fixed periodic cells with one molecule and no spin. The learned potential PET-MAD, with D3(BJ), proposed paths from each bond's roomiest sides, chose the bonds that DFT repeats, and chose the optimiser's steps. r²SCAN+rVV10 converged every minimum and saddle on its own forces at 400 eV, and relaxed down both sides of each saddle. Vibrations, and the energies that an outcome or a doubt quotes, are also at those settings. The other energies are single points at those structures, at 600 eV and with harder PAW datasets for most non-metals, in r²SCAN+rVV10, r²SCAN, rev-vdW-DF2 and PBE0-D3(BJ), of which the last three may prefer other structures. The top and the products were also tried as a triplet and with opposed spins, in r²SCAN+rVV10.", "cells": "The film is modelled by 6 periodic cells, with no surface, which were chosen from 32 for a low energy, a wide gap and few dangling bonds. First learned NEP potentials quenched them from the melt at a median of about 4 K/ps and a chosen density, with springs against gas molecules, and the learned PET-MAD-S 1.6 annealed those. r²SCAN, in an earlier build of our DFT code, then aged each by keeping whichever of over 100 local disturbances lowered it, and r²SCAN+rVV10 relaxed it to zero stress. This record uses 3 of them, with their atoms relaxed again in VASP.", "atoms_in_a_cell": {"N": 20, "O": 50, "Si": 40}, "check_against_measurements": "These reactions missed our check against the literature, which is thin, and covers only H₂O and H₂ at Si–O, Ge–O, Si–Si and Si–N. With zero-point energies, r²SCAN+rVV10's lowest energies of reaction were 0.5 to 1.6 eV under four measured enthalpies, in silica, a sodium silicate and amorphous silicon, with one sign right. That mean error of 1.1 eV, or 530% of their size, misses both our first mark of 35% and the looser 0.3 eV that replaced it. Looking afterwards, we found each measured value between our lowest and typical ones, so these quickly made cells' most strained bonds are probably weaker than those that such measurements see. Only two of three measured orders were right, as H₂ came out harder to free from silicon than from its nitride. Two barriers met their mark of 25% on average, which says little: H₂'s release from silicon was 36% too high, and SiO₂'s typical barrier for H₂O matched a value that a model only extrapolates from the growth of cracks.", "known_errors": "In 14 such reactions of small molecules, all four functionals put the top too low against CCSD(T), by 0.16 to 0.23 eV on average (12 to 18%). So their agreement doesn't bound the error, and a rate may be 10³ to 10⁴ times too high at 25 °C, though tunnelling would raise the true one. Their energies of reaction were 0.03 to 0.05 eV off (4 to 8%). At 26 bonds in films, none of them a sulphide or selenide, our second DFT code agreed in r²SCAN+rVV10 to about 0.01 eV (1 to 2%). So did a 2×2×2 mesh, but for In₂O₃ and silicon's Si–Si, where it was 0.05 to 0.08 eV higher (3 to 13%). The search can miss the molecule's lowest pose near a bond, which leaves a barrier too low. The rest is by the learned potential. In a cell twice as wide, tops moved by 0.05 eV on average (3%) and products by 0.08 eV (13%), mostly down. The choice of random bonds leaves a typical value unsure by about 0.2 eV (11% of a top, and 27% of an energy of reaction), and a lowest value depends on these cells' few most strained bonds. In eight cases of silicon's compounds with no metal, a search with twice the effort moved no lowest or median top or energy of reaction by over 0.07 eV (7% of their mean size).", "definitions": "The molecule H–Y splits across one of the film's bonds M–X, to give M–Y and X–H. Here M is Si, X is N, and Y is the molecule's N. Energies over the free gas include the strain of making room in a cell of fixed volume, which a surface would spare, and which can outweigh the bonds' own energies in a dense film or for a large molecule. The molecule reacts alone, inside the film. A second molecule, a surface, a charge or a radical can lower the barrier greatly. Other reactions, as where H goes to an atom that isn't bonded to M, weren't searched, and may be easier or end lower. These products too may lie lower once they have moved further apart. The top is the path's highest saddle, and the barrier counts from the lowest minimum found before it, which is usually the intact molecule near the bond or bound to M. Its way through the film to that minimum isn't included, and may be the slower step. The potential also proposed other forms of the molecule and of the products near the path's two ends, and the ways between those and the path weren't followed. The energy of reaction is that of the products' lowest form found. Where the film relaxed lower once the gas was taken away, energies count from that. Rates are for one bond, by harmonic transition-state theory, with no tunnelling or back reaction. Only the molecule, M, X and X's own H vibrate, none more softly than 60 cm⁻¹. A prefactor goes with the barrier as given, and so holds the zero-point term. The rate at 1 bar is the rate once there times the chance that a molecule is there, in equilibrium with an ideal gas, and free energies have each gas at 1 bar. The film needn't last at these temperatures.", "search": "The cells have 179 such bonds. The potential searched 24 at random, and 24 more whose tops or products were their cell's lowest in a quicker look at the rest. At the random ones it found a saddle at 19, other bonds reacting too or instead at 3, no path at 1 and products that didn't last at 1. Those counts aren't DFT's. At each bond with a barrier the potential then tried eight more poses of the intact molecule, and any in which the film had moved far or settled was passed over. DFT relaxed the lowest if it looked likely to add at least 0.08 eV and a tenth to the barrier, beyond any lasting change of the film at the path's start. ", "summary_eV": {"the lowest top over the free gas": {"note": "Of the 5 bonds studied, the molecule falls apart with no barrier once it's put there at 1. The lowest start with no barrier lies about 0.3 eV under the free gas, in r²SCAN+rVV10."}, "the barrier at the bond with the lowest top": {"note": "Of the 5 bonds studied, the molecule falls apart with no barrier once it's put there at 1."}, "the lowest energy of reaction": {"r²SCAN+rVV10": -1.88, "r²SCAN": -1.66, "rev-vdW-DF2": -1.43, "PBE0-D3(BJ)": -2.0}, "a typical top over the free gas": {"r²SCAN+rVV10": 2.21, "r²SCAN": 2.49, "rev-vdW-DF2": 2.21, "PBE0-D3(BJ)": 2.17, "note": "It's over 3 bonds. M and X stay bonded at 2 of them. A doubt at one of them: The path's stretches weren't all joined by saddles' own descents, so it may have a further hump."}, "a typical barrier": {"r²SCAN+rVV10": 2.27, "r²SCAN": 2.26, "rev-vdW-DF2": 2.16, "PBE0-D3(BJ)": 2.22, "note": "It's over 3 bonds. M and X stay bonded at 2 of them. A doubt at one of them: The path's stretches weren't all joined by saddles' own descents, so it may have a further hump."}, "a typical energy of reaction": {"r²SCAN+rVV10": 1.76, "r²SCAN": 2.04, "rev-vdW-DF2": 1.81, "PBE0-D3(BJ)": 1.71, "note": "It's over 3 bonds. M and X stay bonded at 2 of them."}}, "methods_agree_on": {"the sign of the lowest energy of reaction": true, "the sign of a typical energy of reaction": true, "the order of the bonds' tops": true, "the order of their energies of reaction": true}, "bonds": [{"cell": 1, "atoms_M_and_X": [85, 16], "chosen_for": "a low top", "outcome": "The path has one saddle. The barrier counts from another minimum of the molecule's, which lies 0.20 eV under the path's start. The molecule rests on another atom than M, and the barrier includes its move from there, where it may split more easily. The products' lowest form is 0.18 eV under the path's own end.", "over_the_free_gas_and_the_bare_film_eV": {"before the top": {"r²SCAN+rVV10": -0.97, "r²SCAN": -0.72, "rev-vdW-DF2": -0.93, "PBE0-D3(BJ)": -0.98}, "top": {"r²SCAN+rVV10": 0.14, "r²SCAN": 0.38, "rev-vdW-DF2": 0.39, "PBE0-D3(BJ)": 0.08}, "products": {"r²SCAN+rVV10": -0.41, "r²SCAN": -0.17, "rev-vdW-DF2": -0.16, "PBE0-D3(BJ)": -0.45}}, "barrier_eV": {"r²SCAN+rVV10": 1.11, "r²SCAN": 1.11, "rev-vdW-DF2": 1.32, "PBE0-D3(BJ)": 1.06}, "r²SCAN+rVV10": {"zero-point_energies_to_add_eV": {"before the top": 0.15, "top": 0.1, "products": 0.11}, "top's_imaginary_wavenumber_with_the_rest_of_the_film_held_per_cm": 192, "bare_film": {"M's_neighbours_Å": "O 1.63, O 1.63, N 1.75, N 1.81", "X's_neighbours_Å": "Si 1.73, Si 1.77, Si 1.81", "angles_at_X_from_M_degrees": [86, 150], "distances_Å": {"M–X": 1.81}, "Bader_charges": {"M": 3.18, "X": -2.3}, "gap_at_Γ_eV": {"r²SCAN+rVV10": 4.91, "PBE0-D3(BJ)": 6.73}}, "before the top": {"distances_Å": {"M–X": 1.8, "M–Y": 5.07, "Y–H": 1.02, "X–H": 5.46}, "Bader_charges": {"M": 3.17, "X": -2.3, "Y": -1.32, "H": 0.46}, "Y's_neighbours_Å": "H 1.02, H 1.02, H 1.02, Si 2.01", "other_bonds_changed": {"made": {"Si–N(Y)": 1}}, "gap_at_Γ_eV": {"r²SCAN+rVV10": 4.57, "PBE0-D3(BJ)": 6.41}}, "top": {"distances_Å": {"M–X": 2.9, "M–Y": 1.84, "Y–H": 1.08, "X–H": 1.59}, "Bader_charges": {"M": 3.19, "X": -2.23, "Y": -1.49, "H": 0.55}, "gap_at_Γ_eV": {"r²SCAN+rVV10": 4.14, "PBE0-D3(BJ)": 5.93}}, "products": {"distances_Å": {"M–X": 2.75, "M–Y": 1.7, "Y–H": 3.09, "X–H": 1.02}, "Bader_charges": {"M": 3.19, "X": -1.99, "Y": -1.63, "H": 0.45}, "Y's_neighbours_Å": "H 1.01, H 1.01, Si 1.70", "gap_at_Γ_eV": {"r²SCAN+rVV10": 4.62, "PBE0-D3(BJ)": 6.51}}, "atoms_about_M_at_the_top_Å": "Si(M) 0.00 0.00 0.00; O 0.81 1.01 0.92; O 0.50 -0.11 -1.53; N -1.67 0.28 0.20; N(Y) 0.86 -1.51 0.60; H(H) 0.10 -2.25 0.37; H 1.75 -1.64 0.11; H 1.03 -1.54 1.61; Si -2.53 -1.24 0.18; O -1.15 2.25 -1.36; N(X) -1.48 -2.47 0.38; Si 2.19 1.83 0.92; Si -2.41 1.73 -0.47; N -3.27 -1.39 -1.45; N -3.79 -1.08 1.37; Si -1.36 -3.83 1.29; O 0.19 -4.36 1.03; O -2.09 -3.81 -2.01; N -1.66 -3.55 2.96; N -2.54 -5.09 0.85", "rates": {"25 °C": {"log10_prefactor_per_s": 13.3, "log10_rate_once_there_per_s": -5.4, "log10_rate_at_1_bar_per_s": -5.4, "its_range_over_the_methods": [-9.0, -4.6], "free_energy_of_reaction_eV": 0.15}, "400 °C": {"log10_prefactor_per_s": 12.9, "log10_rate_once_there_per_s": 4.6, "log10_rate_at_1_bar_per_s": 2.9, "its_range_over_the_methods": [1.1, 3.4], "free_energy_of_reaction_eV": 0.76}, "900 °C": {"log10_prefactor_per_s": 12.7, "log10_rate_once_there_per_s": 8.0, "log10_rate_at_1_bar_per_s": 3.8, "its_range_over_the_methods": [2.7, 4.0], "free_energy_of_reaction_eV": 1.52}}}}, {"cell": 1, "atoms_M_and_X": [105, 18], "chosen_for": "being typical", "outcome": "The path has one saddle. The molecule rests on another atom than M, and the barrier includes its move from there, where it may split more easily. M and X stay bonded in the products.", "over_the_free_gas_and_the_bare_film_eV": {"before the top": {"r²SCAN+rVV10": -0.55, "r²SCAN": -0.27, "rev-vdW-DF2": -0.49, "PBE0-D3(BJ)": -0.57}, "top": {"r²SCAN+rVV10": 2.01, "r²SCAN": 2.28, "rev-vdW-DF2": 1.98, "PBE0-D3(BJ)": 1.98}, "products": {"r²SCAN+rVV10": 1.68, "r²SCAN": 1.96, "rev-vdW-DF2": 1.67, "PBE0-D3(BJ)": 1.64}}, "barrier_eV": {"r²SCAN+rVV10": 2.56, "r²SCAN": 2.55, "rev-vdW-DF2": 2.46, "PBE0-D3(BJ)": 2.55}, "r²SCAN+rVV10": {"zero-point_energies_to_add_eV": {"before the top": 0.15, "top": 0.0, "products": 0.12}, "top's_imaginary_wavenumber_with_the_rest_of_the_film_held_per_cm": 1117, "bare_film": {"M's_neighbours_Å": "O 1.63, N 1.71, N 1.72, N 1.75", "X's_neighbours_Å": "Si 1.71, Si 1.74, Si 1.77", "angles_at_X_from_M_degrees": [113, 119], "distances_Å": {"M–X": 1.71}, "Bader_charges": {"M": 3.13, "X": -2.32}, "gap_at_Γ_eV": {"r²SCAN+rVV10": 4.91, "PBE0-D3(BJ)": 6.73}}, "before the top": {"distances_Å": {"M–X": 1.71, "M–Y": 3.8, "Y–H": 1.02, "X–H": 4.77}, "Bader_charges": {"M": 3.13, "X": -2.32, "Y": -1.33, "H": 0.46}, "Y's_neighbours_Å": "H 1.02, H 1.02, H 1.02, Si 2.07", "other_bonds_changed": {"made": {"Si–N(Y)": 1}}, "gap_at_Γ_eV": {"r²SCAN+rVV10": 4.67, "PBE0-D3(BJ)": 6.51}}, "top": {"distances_Å": {"M–X": 1.9, "M–Y": 1.86, "Y–H": 1.46, "X–H": 1.2}, "Bader_charges": {"M": 3.14, "X": -2.16, "Y": -1.51, "H": 0.51}, "gap_at_Γ_eV": {"r²SCAN+rVV10": 4.13, "PBE0-D3(BJ)": 5.95}}, "products": {"distances_Å": {"M–X": 1.94, "M–Y": 1.75, "Y–H": 2.15, "X–H": 1.03}, "Bader_charges": {"M": 3.14, "X": -2.05, "Y": -1.62, "H": 0.49}, "Y's_neighbours_Å": "H 1.01, H 1.01, Si 1.75", "gap_at_Γ_eV": {"r²SCAN+rVV10": 3.82, "PBE0-D3(BJ)": 5.63}}, "atoms_about_M_at_the_top_Å": "Si(M) 0.00 0.00 0.00; O -0.64 1.57 0.26; N 0.64 -0.09 1.62; N 1.59 0.48 -0.65; N(Y) 0.02 -1.86 -0.02; N(X) -1.55 -0.40 -1.03; H(H) -1.29 -1.43 -0.48; Si 2.17 0.35 1.00; H 0.35 -2.29 0.84; H 0.37 -2.40 -0.80; Si -1.13 -0.74 -2.71; N 0.62 -0.96 -2.84; Si -3.06 0.46 -0.63; O -3.11 0.96 0.92; O -2.89 -2.57 0.51; O -1.76 0.57 -3.50; O -3.24 1.66 -1.71; O -1.34 -3.90 -1.14; O -4.23 -0.67 -0.68; N -1.89 -2.24 -3.23; Si -2.54 -4.00 -0.10", "rates": {"25 °C": {"log10_prefactor_per_s": 15.2, "log10_rate_once_there_per_s": -28.0, "log10_rate_at_1_bar_per_s": -29.0, "its_range_over_the_methods": [-33.6, -28.4], "free_energy_of_reaction_eV": 2.27}, "400 °C": {"log10_prefactor_per_s": 13.9, "log10_rate_once_there_per_s": -5.2, "log10_rate_at_1_bar_per_s": -10.3, "its_range_over_the_methods": [-12.4, -10.0], "free_energy_of_reaction_eV": 2.9}, "900 °C": {"log10_prefactor_per_s": 13.6, "log10_rate_once_there_per_s": 2.6, "log10_rate_at_1_bar_per_s": -3.7, "its_range_over_the_methods": [-4.9, -3.6], "free_energy_of_reaction_eV": 3.7}}}}, {"cell": 2, "atoms_M_and_X": [76, 10], "chosen_for": "being typical", "outcome": "The path has one saddle. The barrier counts from another minimum of the molecule's, which lies 0.87 eV under the path's start. The molecule rests on another atom than M, and the barrier includes its move from there, where it may split more easily. With the rest of the film held, the reacting atoms have no unstable vibration at the top, so their softest stands in for it, and any rate is rougher. M and X stay bonded in the products.", "over_the_free_gas_and_the_bare_film_eV": {"before the top": {"r²SCAN+rVV10": 0.47, "r²SCAN": 0.78, "rev-vdW-DF2": 0.56, "PBE0-D3(BJ)": 0.45}, "top": {"r²SCAN+rVV10": 2.13, "r²SCAN": 2.42, "rev-vdW-DF2": 2.17, "PBE0-D3(BJ)": 2.04}, "products": {"r²SCAN+rVV10": 2.05, "r²SCAN": 2.33, "rev-vdW-DF2": 2.07, "PBE0-D3(BJ)": 1.94}}, "barrier_eV": {"r²SCAN+rVV10": 1.66, "r²SCAN": 1.64, "rev-vdW-DF2": 1.61, "PBE0-D3(BJ)": 1.59}, "r²SCAN+rVV10": {"zero-point_energies_to_add_eV": {"before the top": 0.2, "top": 0.13, "products": 0.19}, "bare_film": {"M's_neighbours_Å": "N 1.69, N 1.71, N 1.74, N 1.78", "X's_neighbours_Å": "Si 1.71, Si 1.73, Si 1.77", "angles_at_X_from_M_degrees": [113, 129], "distances_Å": {"M–X": 1.71}, "Bader_charges": {"M": 3.1, "X": -2.32}, "gap_at_Γ_eV": {"r²SCAN+rVV10": 4.25, "PBE0-D3(BJ)": 6.07}}, "before the top": {"distances_Å": {"M–X": 1.71, "M–Y": 3.95, "Y–H": 1.02, "X–H": 3.8}, "Bader_charges": {"M": 3.09, "X": -2.32, "Y": -1.33, "H": 0.46}, "Y's_neighbours_Å": "H 1.02, H 1.02, H 1.02, Si 1.95", "other_bonds_changed": {"made": {"Si–N(Y)": 1}}, "gap_at_Γ_eV": {"r²SCAN+rVV10": 4.31, "PBE0-D3(BJ)": 6.13}}, "top": {"distances_Å": {"M–X": 1.81, "M–Y": 2.42, "Y–H": 1.69, "X–H": 1.04}, "Bader_charges": {"M": 3.08, "X": -2.13, "Y": -1.57, "H": 0.53}, "other_bonds_changed": {"made": {"Si–N(Y)": 1}}, "gap_at_Γ_eV": {"r²SCAN+rVV10": 4.44, "PBE0-D3(BJ)": 6.29}}, "products": {"distances_Å": {"M–X": 1.82, "M–Y": 2.04, "Y–H": 1.95, "X–H": 1.03}, "Bader_charges": {"M": 3.1, "X": -2.08, "Y": -1.62, "H": 0.48}, "Y's_neighbours_Å": "H 1.02, H 1.02, Si 1.88, Si 2.04", "other_bonds_changed": {"made": {"Si–N(Y)": 1}}, "gap_at_Γ_eV": {"r²SCAN+rVV10": 4.21, "PBE0-D3(BJ)": 6.04}}, "atoms_about_M_at_the_top_Å": "Si(M) 0.00 0.00 0.00; N -0.44 -1.63 0.20; N 0.62 0.20 -1.63; N 1.48 0.72 0.62; N(X) -1.25 1.30 0.01; H(H) -1.45 1.24 1.03; N(Y) -1.02 0.09 2.19; Si 1.71 1.38 -1.03; H -1.60 -0.68 1.86; H -0.28 -0.36 2.74; Si 0.33 -2.48 1.50; Si 2.23 -0.17 1.90; O 1.26 -1.42 2.30; Si -0.67 2.98 -0.36; N 0.81 2.87 -1.18; Si -2.68 1.60 -1.02; O -1.22 2.37 2.97; N -2.05 3.17 -1.39; O -0.51 3.88 0.94; Si -2.00 0.88 3.50; N -4.00 1.48 0.06; Si -2.13 -2.30 3.39; O -2.19 -0.85 4.06; N -3.67 1.28 2.98; Si -4.05 2.28 1.62; O -3.18 3.62 1.47", "rates": {"25 °C": {"log10_prefactor_per_s": 13.8, "log10_rate_once_there_per_s": -14.2, "log10_rate_at_1_bar_per_s": -33.6, "its_range_over_the_methods": [-38.4, -31.9], "free_energy_of_reaction_eV": 2.72}, "400 °C": {"log10_prefactor_per_s": 13.3, "log10_rate_once_there_per_s": 0.8, "log10_rate_at_1_bar_per_s": -12.7, "its_range_over_the_methods": [-14.9, -12.0], "free_energy_of_reaction_eV": 3.41}, "900 °C": {"log10_prefactor_per_s": 13.1, "log10_rate_once_there_per_s": 6.0, "log10_rate_at_1_bar_per_s": -5.5, "its_range_over_the_methods": [-6.7, -5.1], "free_energy_of_reaction_eV": 4.3}}}}, {"cell": 2, "atoms_M_and_X": [85, 2], "chosen_for": "a low top and low products", "outcome": "Once put beside the bond, the molecule falls apart with no barrier. It was let go from a structure that the potential had relaxed with the molecule held together, which is no minimum, and which r²SCAN+rVV10 at 400 eV puts about 0.3 eV under the free gas.", "over_the_free_gas_and_the_bare_film_eV": {"products": {"r²SCAN+rVV10": -1.88, "r²SCAN": -1.66, "rev-vdW-DF2": -1.43, "PBE0-D3(BJ)": -2.0}}, "r²SCAN+rVV10": {"zero-point_energies_to_add_eV": {"products": 0.13}, "bare_film": {"M's_neighbours_Å": "O 1.61, O 1.63, O 1.64, N 1.84", "X's_neighbours_Å": "Si 1.76, Si 1.84, Si 1.87", "angles_at_X_from_M_degrees": [110, 142], "distances_Å": {"M–X": 1.84}, "Bader_charges": {"M": 3.19, "X": -2.26}, "gap_at_Γ_eV": {"r²SCAN+rVV10": 4.25, "PBE0-D3(BJ)": 6.07}}, "products": {"distances_Å": {"M–X": 3.58, "M–Y": 1.7, "Y–H": 1.64, "X–H": 1.05}, "Bader_charges": {"M": 3.23, "X": -2.08, "Y": -1.66, "H": 0.51}, "Y's_neighbours_Å": "H 1.01, H 1.01, Si 1.70", "gap_at_Γ_eV": {"r²SCAN+rVV10": 4.57, "PBE0-D3(BJ)": 6.41}}, "atoms_about_M_in_the_products_Å": "Si(M) 0.00 0.00 0.00; O 1.11 0.79 -0.84; O 0.38 -0.57 1.46; O -1.14 1.11 0.29; N(Y) -0.44 -1.38 -0.89; H -0.21 -2.28 -0.48; H -0.22 -1.40 -1.88; H(H) -2.08 -1.39 -0.98; Si 1.42 -1.76 1.76; Si -2.36 1.25 1.32; O 1.30 -2.90 0.61; N(X) -3.03 -1.26 -1.42; O -1.45 0.06 -3.29; Si -2.95 -0.08 -2.62; N -3.73 1.47 -2.30; Si -3.98 -2.67 -1.36; O -4.08 -3.18 0.19; N -4.04 -0.34 -3.89; N -3.65 -3.80 -2.67; N -5.62 -2.46 -1.92", "rates": {"25 °C": {"free_energy_of_reaction_eV": -1.28}, "400 °C": {"free_energy_of_reaction_eV": -0.63}, "900 °C": {"free_energy_of_reaction_eV": 0.2}}}}, {"cell": 3, "atoms_M_and_X": [77, 19], "chosen_for": "being typical", "outcome": "The path has one saddle.", "over_the_free_gas_and_the_bare_film_eV": {"before the top": {"r²SCAN+rVV10": -0.09, "r²SCAN": 0.19, "rev-vdW-DF2": 0.06, "PBE0-D3(BJ)": -0.04}, "top": {"r²SCAN+rVV10": 2.49, "r²SCAN": 2.77, "rev-vdW-DF2": 2.48, "PBE0-D3(BJ)": 2.49}, "products": {"r²SCAN+rVV10": 1.56, "r²SCAN": 1.83, "rev-vdW-DF2": 1.68, "PBE0-D3(BJ)": 1.54}}, "barrier_eV": {"r²SCAN+rVV10": 2.58, "r²SCAN": 2.58, "rev-vdW-DF2": 2.42, "PBE0-D3(BJ)": 2.53}, "r²SCAN+rVV10": {"zero-point_energies_to_add_eV": {"before the top": 0.11, "top": 0.03, "products": 0.12}, "top's_imaginary_wavenumber_with_the_rest_of_the_film_held_per_cm": 228, "bare_film": {"M's_neighbours_Å": "O 1.60, O 1.61, O 1.64, N 1.76", "X's_neighbours_Å": "Si 1.75, Si 1.76, Si 1.76", "angles_at_X_from_M_degrees": [111, 119], "distances_Å": {"M–X": 1.76}, "Bader_charges": {"M": 3.22, "X": -2.31}, "gap_at_Γ_eV": {"r²SCAN+rVV10": 3.99, "PBE0-D3(BJ)": 5.8}}, "before the top": {"distances_Å": {"M–X": 1.76, "M–Y": 3.69, "Y–H": 1.02, "X–H": 2.77}, "Bader_charges": {"M": 3.22, "X": -2.31, "Y": -1.19, "H": 0.42}, "Y's_neighbours_Å": "H 1.01, H 1.02, H 1.02", "gap_at_Γ_eV": {"r²SCAN+rVV10": 4.04, "PBE0-D3(BJ)": 5.85}}, "top": {"distances_Å": {"M–X": 2.04, "M–Y": 1.93, "Y–H": 1.47, "X–H": 1.12}, "Bader_charges": {"M": 3.19, "X": -2.12, "Y": -1.48, "H": 0.51}, "gap_at_Γ_eV": {"r²SCAN+rVV10": 3.98, "PBE0-D3(BJ)": 5.79}}, "products": {"distances_Å": {"M–X": 3.59, "M–Y": 1.7, "Y–H": 2.9, "X–H": 1.02}, "Bader_charges": {"M": 3.21, "X": -1.96, "Y": -1.6, "H": 0.44}, "Y's_neighbours_Å": "H 1.00, H 1.01, Si 1.70", "gap_at_Γ_eV": {"r²SCAN+rVV10": 3.91, "PBE0-D3(BJ)": 5.73}}, "atoms_about_M_at_the_top_Å": "Si(M) 0.00 0.00 0.00; O -0.67 -0.05 -1.48; O -1.11 0.53 1.07; O -0.23 -1.69 0.33; N(Y) 0.83 1.74 -0.14; N(X) 2.02 -0.21 0.25; H(H) 1.91 0.90 0.39; H 1.34 1.95 -1.00; H 0.27 2.56 0.03; Si 0.13 0.26 -2.82; O 1.72 0.09 -2.46; Si 2.37 -0.75 1.88; Si 2.83 -0.21 -1.33; N 1.00 -0.50 2.95; O -1.43 2.86 -1.00; O 2.73 -2.30 1.74; O 3.59 -1.60 -1.55; O 3.83 1.06 -1.45; O 3.61 0.09 2.49", "rates": {"25 °C": {"log10_prefactor_per_s": 13.6, "log10_rate_once_there_per_s": -30.1, "log10_rate_at_1_bar_per_s": -37.7, "its_range_over_the_methods": [-42.5, -37.6], "free_energy_of_reaction_eV": 2.15}, "400 °C": {"log10_prefactor_per_s": 12.7, "log10_rate_once_there_per_s": -6.6, "log10_rate_at_1_bar_per_s": -14.2, "its_range_over_the_methods": [-16.4, -14.2], "free_energy_of_reaction_eV": 2.78}, "900 °C": {"log10_prefactor_per_s": 12.4, "log10_rate_once_there_per_s": 1.3, "log10_rate_at_1_bar_per_s": -6.0, "its_range_over_the_methods": [-7.3, -6.0], "free_energy_of_reaction_eV": 3.56}}}, "doubts": ["Some of these results are doubtful; see the notes after them."], "notes_on_the_results": {"doubts": ["The path's stretches weren't all joined by saddles' own descents, so it may have a further hump."]}}], "run_times": ["r²SCAN+rVV10 relaxation of the film alone, in VASP, 3 runs (110 atoms): 214 to 222 s each on 16 vCPUs (AMD EPYC).", "a search for the reaction's paths with the learned potential PET-MAD and D3(BJ), 3 runs (114 atoms): 5,036 to 7,214 s each on 8 vCPUs (AMD EPYC).", "r²SCAN+rVV10 search for the saddle and its two sides, in VASP, with the learned potential PET-MAD choosing the steps, 5 runs (114 atoms): 943 to 2,577 s each on 16 vCPUs (AMD EPYC, Intel Xeon).", "r²SCAN+rVV10 relaxation of the products, in VASP, with the learned potential PET-MAD choosing the steps, 5 runs (114 atoms): 159 to 334 s each on 16 vCPUs (AMD EPYC).", "single points in r²SCAN+rVV10, then rev-vdW-DF2, then r²SCAN, then PBE0-D3(BJ), in VASP, 17 runs (4 to 114 atoms): 165 to 1,932 s each on 16 vCPUs (AMD EPYC, Intel Xeon).", "r²SCAN+rVV10 vibrations of the reacting atoms, by finite differences, in VASP, 18 runs (110 to 114 atoms): 633 to 2,133 s each on 16 vCPUs (AMD EPYC, Intel Xeon).", "r²SCAN+rVV10 single points with no spin, opposed spins and as a triplet, in VASP, 9 runs (114 atoms): 397 to 1,679 s each on 16 vCPUs (AMD EPYC, Intel Xeon).", "r²SCAN+rVV10 relaxation of the film once the gas is taken out, in VASP, with the learned potential PET-MAD choosing the steps, 5 runs (110 atoms): 201 to 420 s each on 16 vCPUs (AMD EPYC, Intel Xeon).", "a search for the molecule's other poses with the learned potential PET-MAD and D3(BJ), 4 runs (114 atoms): 81 to 156 s each on 4 vCPUs (AMD EPYC).", "r²SCAN+rVV10 relaxation of the intact molecule, in VASP, with the learned potential PET-MAD choosing the steps (114 atoms): 114 s on 16 vCPUs (AMD EPYC).", "r²SCAN+rVV10 relaxation and vibrations of the free gas, in VASP (4 atoms): 650 s on 16 vCPUs (Intel Xeon)."]}